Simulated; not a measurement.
{"formula": "CdClF", "space_group": "R-3m", "property": "relaxed structure and formation energy", "method": {"name": "r²SCAN+rVV10", "program": "dft", "known_error": "On layered crystals in our tests, it missed measured formation enthalpies by 0.08 eV per atom and volumes by 1.9% on average; but in 131 F-rich crystals, r²SCAN+rVV10, mostly without a U, made every volume smaller than the measured one, by 6% on average. Its competing phases and elements may have used any of our builds. Put on one zero, their energies agreed within 0.13 meV per atom in nine of ten, but about one magnetic run in fifty ended in another state."}, "notes": ["A learned potential took the relaxation's first steps, and DFT finished it. No distortion of lower symmetry was looked for, except any that an order of spins or orbitals brings, so the crystal may be unstable against one.", "The hull is built from a list of measured and predicted phases of these elements, in the same method. Most of those were relaxed by a learned potential and then loosely by DFT, which in a few left the potential's cell as it was.", "The formation energy is relative to hcp Cd, Cl₂ molecules and F₂ molecules.", "Our list of phases has no other structure of this formula, so none was compared.", "The gap of a halide in r²SCAN+rVV10 is typically 25 to 35% too narrow, by our tests."], "structure": {"cell": {"a": 3.829, "c": 26.552}, "sites": [["Cd", "6c", 0, 0, 0.1078], ["Cl", "6c", 0, 0, 0.3886], ["F", "6c", 0, 0, 0.1943]], "relaxed_in": "r²SCAN+rVV10", "before_relaxation": {"source": "a calculated one from the Alexandria database", "space_group": "R-3m", "cell": {"a": 3.905, "c": 28.704}, "sites": [["Cd", "6c", 0, 0, 0.1108], ["Cl", "6c", 0, 0, 0.3953], ["F", "6c", 0, 0, 0.193]]}}, "values": {"formation_energy_eV_per_atom": -1.975, "energy_above_hull_meV_per_atom": 4, "cohesive_energy_eV_per_atom": 3.15, "band_gap_eV": 3.62, "gap_is_direct": false, "least_direct_gap_eV": 3.66, "density_g_per_cm3": 4.93, "volume_Å3_per_atom": 18.73, "magnetic_order": "none", "dimensions_of_bonding": 2, "is_polar": false, "nearest_neighbours_Å": {"Cd–F": 2.3, "Cd–Cl": 2.61}, "neighbours": {"Cd": "4 F (1 at 2.30 and 3 at 2.36 Å) and 3 Cl at 2.61 Å", "Cl": "3 Cd at 2.61 Å", "F": "4 Cd (1 at 2.30 and 3 at 2.36 Å)"}, "shortest_distances_of_other_pairs_Å": {"Cd–Cd": 3.83}, "lowest_mixture_of_other_formulas": [{"formula": "CdCl2", "space_group": "R-3m", "share_of_atoms": 0.5, "formation_energy_eV_per_atom": -1.429, "structure_is_from": "the Materials Project"}, {"formula": "CdF2", "space_group": "Fm-3m", "share_of_atoms": 0.5, "formation_energy_eV_per_atom": -2.529, "structure_is_from": "the Materials Project"}], "energy_above_that_mixture_meV_per_atom": 4}, "notes_on_the_results": {"notes": ["Through its 3 Cl and 4 F, Cd shares edges with 9 Cd.", "The strongest bonds, judged by their lengths, form layers, and the shortest contact between those is Cl–Cl at 3.68 Å.", "No moments survive from a start with parallel spins.", "The band gap is indirect, from the zone-boundary point k = (0, 0, 1.5) to Γ. The least direct gap lies at Γ. Here k is in the reciprocal axes of the conventional cell."]}, "run_times": {"relaxation_and_ground_state": ["The learned potential PET-MAD, first guess at the structure, which DFT may not use (6 atoms): 16 s on 4 vCPUs (AMD EPYC).", "r²SCAN+rVV10 single point (6 atoms, 100 k-points, spin-polarised): 17 s on 4 vCPUs (AMD EPYC 7R43).", "r²SCAN+rVV10 relaxation, 2 runs (6 atoms): 7 s (432 k-points, 2 steps) and 10 s (100 k-points, 8 steps) on 4 vCPUs.", "r²SCAN+rVV10 single point with band energies, 2 runs (6 atoms, 100 k-points): 6 s (bands at 7 k-points) and 7 s (bands at 81 k-points) on 4 vCPUs.", "Together these used 4.2 vCPU-minutes."]}}